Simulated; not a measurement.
{"formula": "CaAuScS3", "space_group": "Cmcm", "property": "relaxed structure and formation energy", "method": {"name": "r²SCAN", "program": "dft", "known_error": "On compounds other than oxides and halides in our tests, it missed measured formation enthalpies by 0.06 eV per atom and volumes by 1.6% on average. Its competing phases and elements may have used any of our builds. Put on one zero, their energies agreed within 0.13 meV per atom in nine of ten, but about one magnetic run in fifty ended in another state."}, "notes": ["A learned potential took the relaxation's first steps, and DFT finished it. No distortion of lower symmetry was looked for, except any that an order of spins or orbitals brings, so the crystal may be unstable against one.", "The values with spin–orbit coupling rest on a further run, with no atom moved. All the others leave it out.", "The hull is built from a list of measured and predicted phases of these elements, in the same method. Most of those were relaxed by a learned potential and then loosely by DFT, which in a few left the potential's cell as it was.", "In our tests the cohesive energies of 22 transition metals missed by 0.4 eV per atom on average, and a compound carries its elements' errors in proportion.", "A label such as S1 counts that element's sites, in the structure's order.", "Our list of phases has no other structure of this formula, so none was compared.", "The gap in r²SCAN is typically 20 to 30% too narrow, by our tests."], "caution": "Some of these results are doubtful; see the notes after them.", "values": {"formation_energy_eV_per_atom": -1.639, "energy_above_hull_meV_per_atom": 127, "cohesive_energy_eV_per_atom": 4.71, "band_gap_eV": 1.76, "gap_is_direct": false, "least_direct_gap_eV": 2.03, "density_g_per_cm3": 4.7, "volume_Å3_per_atom": 22.27, "magnetic_order": "none", "formation_energy_with_spin_orbit_eV_per_atom": -1.636, "band_gap_with_spin_orbit_eV": 1.72, "least_direct_gap_with_spin_orbit_eV": 2.0, "dimensions_of_bonding": 3, "is_polar": false, "nearest_neighbours_Å": {"Au–S": 2.3, "Sc–S": 2.59, "Ca–S": 2.76}, "neighbours": {"Ca": "4 S (2 at 2.76 and 2 at 2.85 Å) [CaS₄, all to one side, with angles of 78, 90 and 145°]", "Au": "4 S (2 at 2.30 and 2 at 3.20 Å, the nearest two 175° apart) and 2 Ca at 3.06 Å [AuS₄, with angles of 75, 88 and 175°]", "Sc": "6 S (2 at 2.59 and 4 at 2.64 Å) [ScS₆ octahedron, angles 84 to 96°]", "S1": "2 Sc at 2.59 Å, 2 Ca at 2.76 Å and 2 Au at 3.20 Å", "S2": "1 Au at 2.30 Å, 2 Sc at 2.64 Å and 1 Ca at 2.85 Å"}, "shortest_distances_of_other_pairs_Å": {"Au–Sc": 3.68, "Ca–Ca": 3.91, "Au–Au": 3.91, "Sc–Sc": 3.91}, "lowest_mixture_of_other_formulas": [{"formula": "CaSc2S4", "space_group": "Pnma", "share_of_atoms": 0.583, "formation_energy_eV_per_atom": -2.277, "structure_is_from": "the Materials Project"}, {"formula": "Au2S", "space_group": "Pn-3m", "share_of_atoms": 0.25, "formation_energy_eV_per_atom": -0.112, "structure_is_from": "the Materials Project"}, {"formula": "CaS", "space_group": "Fm-3m", "share_of_atoms": 0.167, "formation_energy_eV_per_atom": -2.461, "structure_is_from": "the Materials Project"}], "energy_above_that_mixture_meV_per_atom": 127}, "structure": {"cell": {"a": 3.91, "b": 13.639, "c": 10.021}, "sites": [["Ca", "4c", 0, 0.3088, 0.25], ["Au", "4c", 0, 0.6364, 0.25], ["Sc", "4a", 0, 0, 0], ["S", "4c", 0, 0.9511, 0.25], ["S", "8f", 0, 0.3709, 0.521]], "relaxed_in": "r²SCAN", "before_relaxation": {"source": "a calculated one from the Open Quantum Materials Database", "space_group": "Cmcm", "cell": {"a": 3.82, "b": 12.723, "c": 10.102}, "sites": [["Ca", "4c", 0, 0.2486, 0.25], ["Au", "4c", 0, 0.546, 0.25], ["Sc", "4a", 0, 0, 0], ["S", "4c", 0, 0.9084, 0.25], ["S", "8f", 0, 0.3604, 0.5429]]}}, "notes_on_the_results": {"notes": ["In a separate calculation of its elastic constants at 0 K, a strain lowered the structure's energy, so it came out mechanically unstable. These values are for it undistorted.", "The crystal's relaxation moved far from the starting structure.", "Through its 4 S, Ca shares edges with 1 Au and 4 Sc, and corners with 2 Ca (Ca–S–Ca 90°) and 4 Au. Through its 4 S, Au shares edges with 1 Ca and 4 Sc, and corners with 4 Ca and 2 Au (Au–S–Au 75°). Through its 6 S, Sc shares edges with 4 Ca, 4 Au and 2 Sc, and corners with 2 Sc (Sc–S–Sc 150°).", "The formation energy is relative to fcc Ca, fcc Au, hcp Sc (ferromagnetic in r²SCAN, unlike the real metal; the moments lower that metal by about 40 meV per Sc atom) and orthorhombic S₈.", "No moments survive from a start with parallel spins.", "The band gap is indirect, from Γ to the zone-boundary point k = (0, 1, 0). The least direct gap lies at Γ. Here k is in the reciprocal axes of the conventional cell."]}, "run_times": {"relaxation_and_ground_state": ["The learned potential PET-MAD, first guess at the structure, which DFT may not use (12 atoms): 18 s on 4 vCPUs (Intel Xeon).", "r²SCAN single point, 3 runs (12 atoms): from 8 s (24 k-points) to 17 s (48 k-points, spin-polarised) on 4 vCPUs (Intel Xeon), summing to 41 s.", "r²SCAN relaxation, 2 runs (12 atoms, 48 k-points): 11 s (2 steps) and 35 s (11 steps) on 4 vCPUs (Intel Xeon).", "r²SCAN single point with band energies (12 atoms, 48 k-points, bands at 66 k-points): 16 s on 16 vCPUs (Intel Xeon).", "r²SCAN single point with band energies (12 atoms, 48 k-points, bands at 16 k-points): 12 s on 4 vCPUs (Intel Xeon).", "r²SCAN+SOC single point with band energies (12 atoms, 24 k-points, bands at 12 k-points): 13 s on 16 vCPUs (Intel Xeon).", "Together these used 16 vCPU-minutes."]}}